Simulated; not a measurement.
{"material": "amorphous Zr₂Al₂O₇", "defect": "F in place of O", "method": "These results are calculated by density functional theory, in the hybrid HSE06 unless a key names another functional. The film is modelled by 6 periodic cells, with no surface, which were chosen from 8 for a low energy and a wide gap. First the learned potential PET-MAD-S 1.6 quenched them from the melt at about 60 K/ps, with springs to keep hot anions from pairing. r²SCAN then aged each by keeping whichever of over 100 local disturbances lowered it, and r²SCAN+rVV10 relaxed it to zero stress. Plain r²SCAN then relaxed its atoms once more. Each site is a random O atom of a cell. The film only relaxes about the defect, and isn't melted or annealed with it, so an impurity that was there during growth may be bonded otherwise. Our plane-wave PAW DFT code relaxed each charge at fixed volume and spin, first in r²SCAN (500 eV) from distorted starts and from the neighbouring charges' structures, and then in HSE06 (450 eV) from the best of those, at Γ. Spin–orbit coupling and zero-point motion are left out. Charged cells have Kumagai and Oba's correction, and vertical levels that of Gake et al., both in our own code, with the film's dielectric constants from perturbation theory in r²SCAN, at Γ in one to three of its cells.", "known_error": "In our tests, mostly on vacancies, H and main-group guests in oxides and nitrides, a site's thermodynamic level in HSE06 moved by 0.05 eV in VASP at the same structures (root mean square), by 0.2 in a cell four times as large, and by 0.2 with 60% more starts, which moved a mean of six sites by 0.1. Most hardly moved, and a few by 1 eV or more. Those starts moved HSE06's vertical levels by 0.4 eV, and formation energies in both HSE06 and r²SCAN by 0.2, apart from two sites in Si₃N₄. Where we compared them, HSE06's gaps of such cells lay from about 1.5 eV under measured ones (SiO₂ and AlN) to about 1 over (Nb₂O₅), so whether a level near an edge is in a real film's gap isn't settled.", "check_against_measurements": "In HSE06, eleven vertical levels in amorphous oxides were 0.9 eV from measured absorption, photoemission and detrapping energies (root mean square), which misses our bar of 0.6, though an absorption also has the attraction that these leave out. The error in a change was 1.2 eV, against 2.1 for predicting none. HSE06's thermodynamic levels in two silicate glasses failed against redox potentials in melts: under 80% of pairs were in order, and changes were worse than predicting none. A melt compensates each charge and these cells don't, and the errors follow the defect's charge, by about 1 eV for each unit.", "definitions": "A level is the Fermi level at which two relaxed charges are equal in energy, whatever barrier lies between them. A vertical level keeps the atoms of its first charge, and has no attraction between electron and hole. Each method's edges are its own highest filled and lowest empty levels of the same cell with nothing added. They can be tail states, and they and the film's own traps can lie on the miscoordinated atoms that a fast quench leaves. U is the level at which a charge gains an electron less that at which it loses one. It is given only at sites where every carrier is on or beside the defect, so its mean needn't be the difference of the mean levels. A carrier counts as spread if under about half of it lies in a sphere of 15 atoms' volume. So small a cell can't hold a shallow, hydrogen-like state. A state with no unpaired electron is spin-restricted. Each method has its own state of each charge, which is the lowest that it found, except that one with a spread carrier has to be 0.7 eV lower to count, and one with a carrier trapped elsewhere 0.5 eV. Charges that weren't tried can be lower, as the film itself can trap further carriers. A bond is any contact within 0.45 Å of the covalent radii's sum that no third atom bridges at over 80°. Formation energies have the Fermi level at the method's own valence edge, and exchange atoms with F₂ molecules and O₂ molecules. They leave out what the glass itself gained, where undoing the defect shows a gain. An atom's spin or share is that in its Voronoi cell.", "charges_tried": ["+1", "0", "−1"], "site": "4 of 6", "place_angstrom": [10.57, 7.65, 7.48], "bonds_of_the_O_that_was_there_in_r2scan": "Al at 1.75, Zr at 2.10, Zr at 2.12 Å", "the_host_cells_atoms_by_number_of_bonds_in_r2scan": {"Al": {"4": 10, "5": 8, "6": 2}, "O": {"2": 2, "3": 54, "4": 13, "5": 1}, "Zr": {"5": 1, "6": 8, "7": 10, "8": 1}}, "structure_before_relaxing_made_from_the_r2scan_host": {"lattice_angstrom": [[10.825, 0.363, -0.146], [0.36, 10.8, 0.11], [-0.147, 0.114, 10.931]], "positions_angstrom": {"Al1": [8.62, 1.6, 8.9], "Al2": [7.58, 10.21, 0.3], "Al3": [9.9, 3.07, 6.56], "Al4": [7.28, 7.01, 9.49], "Al5": [2.55, 7.29, 1.94], "Al6": [4.23, 2.61, 1.33], "Al7": [7.4, 5.77, 1.21], "Al8": [0.47, 0.32, 7.69], "Al9": [0.63, 0.97, 4.49], "Al10": [3.41, 1.1, 4.15], "Al11": [5.43, 6.5, 3.53], "Al12": [4.3, 4.5, 7.26], "Al13": [2.96, 9.18, 3.81], "Al14": [6.0, 3.12, 3.83], "Al15": [-0.04, 1.85, 0.77], "Al16": [7.26, 8.46, 2.86], "Al17": [5.66, 9.37, 5.38], "Al18": [8.4, 4.58, 8.65], "Al19": [2.14, 2.72, 6.81], "Al20": [8.94, 8.15, 7.1], "O21": [10.21, 2.54, 4.97], "O22": [6.53, 9.32, 1.5], "O23": [3.67, 8.76, 9.24], "O24": [0.43, 10.71, 1.55], "O25": [4.21, 10.71, 0.08], "O26": [4.81, 0.51, 8.17], "O27": [4.79, 2.16, 4.75], "O28": [2.15, 1.82, 5.27], "O29": [8.53, 4.0, 7.0], "O30": [3.69, 6.69, 3.3], "O31": [4.61, 6.11, 6.29], "O32": [0.76, 6.1, 5.64], "O33": [2.18, 10.78, 3.63], "O34": [6.29, 4.76, 0.22], "O35": [-0.23, 4.74, 3.29], "O36": [3.4, 4.2, 1.33], "O37": [8.05, 9.9, 3.7], "O38": [4.32, 10.17, 4.61], "O39": [8.63, 4.89, 4.64], "O40": [10.26, 11.22, 3.91], "O41": [4.17, 5.38, 8.77], "O42": [3.5, 7.03, 0.4], "O43": [6.34, 9.62, 10.0], "O44": [1.32, 6.0, 1.52], "O45": [7.97, 8.26, 8.53], "O46": [9.11, 2.29, 1.45], "O47": [7.23, 1.41, 7.67], "O48": [8.36, 7.0, 5.92], "O49": [5.66, 8.69, 7.03], "O50": [9.15, 9.68, 1.04], "O51": [2.59, 8.17, 5.22], "O52": [3.8, 2.76, 7.63], "O53": [1.46, 5.86, 9.66], "O54": [1.82, 1.6, 0.18], "O55": [6.36, 6.85, 2.08], "O56": [3.65, 8.99, 2.11], "O57": [10.7, 8.15, 10.39], "O58": [1.82, 1.35, 8.07], "O59": [0.53, 3.49, 7.22], "O60": [8.59, 10.71, 9.57], "O61": [8.31, 6.47, 10.85], "O62": [1.35, 8.34, 2.83], "O63": [5.57, 7.18, 9.95], "O64": [4.28, 2.88, 10.47], "O65": [8.04, 4.44, 2.07], "O66": [5.87, 3.84, 6.74], "O67": [10.41, 8.63, 4.76], "O68": [6.79, 1.08, 0.3], "O69": [8.05, 3.19, 9.64], "O70": [8.78, 9.86, 6.69], "O71": [3.44, 1.49, 2.39], "O72": [2.33, 7.25, 7.62], "O73": [7.53, 2.31, 4.31], "O74": [1.0, 10.54, 6.13], "O75": [5.95, 4.93, 4.22], "O76": [0.12, 3.72, 0.63], "O77": [2.59, 4.58, 6.71], "O78": [10.08, 1.5, 10.01], "O79": [9.78, 1.59, 7.48], "O80": [2.48, 4.45, 4.0], "O81": [8.9, 7.62, 2.83], "O82": [6.11, 8.03, 4.27], "O83": [0.55, 2.24, 2.78], "O84": [1.88, 9.37, 0.04], "O85": [9.94, 5.39, 8.88], "O86": [7.17, 5.76, 8.25], "O87": [0.75, 9.53, 8.53], "O88": [5.77, 2.88, 2.13], "O89": [6.55, 10.82, 5.9], "Zr90": [4.49, 7.41, 8.03], "Zr91": [0.79, 5.48, 7.75], "Zr92": [1.76, 7.99, 9.61], "Zr93": [8.18, 0.37, 4.97], "Zr94": [7.35, 2.85, 0.66], "Zr95": [2.52, 10.81, 1.46], "Zr96": [4.41, 5.19, -0.19], "Zr97": [9.41, 3.4, 3.21], "Zr98": [10.46, 10.26, 10.58], "Zr99": [5.48, 1.82, 6.74], "Zr100": [9.79, 6.57, 4.32], "Zr101": [1.53, 4.06, 2.33], "Zr102": [7.21, 5.27, 6.0], "Zr103": [2.76, 5.99, 5.14], "Zr104": [10.26, 9.55, 2.82], "Zr105": [10.56, 6.12, 10.76], "Zr106": [4.77, 8.91, 11.19], "Zr107": [3.39, 1.39, 9.45], "Zr108": [0.95, 8.51, 6.37], "Zr109": [7.04, 10.16, 8.16], "F110": [10.57, 7.65, 7.48]}}, "gap_in_hse06_ev": 5.17, "gap_in_r2scan_ev": 4.0, "levels": [{"charges": "+1/0", "above_valence_edge_in_hse06_ev": 4.44, "below_conduction_edge_in_hse06_ev": 0.74, "above_valence_edge_in_r2scan_ev": 3.63, "notes_on_hse06": ["Here the spin changes on the atoms beside the F, and hardly on the F itself."]}, {"charges": "0/−1", "above_valence_edge_in_hse06_ev": 4.41, "below_conduction_edge_in_hse06_ev": 0.77, "above_valence_edge_in_r2scan_ev": 3.57, "notes_on_hse06": ["Here a carrier lies mainly on the film's atoms beyond the defect's first neighbours at charge −1, in a trap that the film has anyway or that the defect made."]}, {"charges": "+1/−1", "above_valence_edge_in_hse06_ev": 4.42, "below_conduction_edge_in_hse06_ev": 0.75, "above_valence_edge_in_r2scan_ev": 3.6, "notes_on_hse06": ["Here a carrier lies mainly on the film's atoms beyond the defect's first neighbours at charge −1, in a trap that the film has anyway or that the defect made."]}], "vertical_levels": [{"from_charge": "0", "to_charge": "+1", "above_valence_edge_in_hse06_ev": 3.39, "below_conduction_edge_in_hse06_ev": 1.79}], "states_in_hse06": [{"charge": "+1", "unpaired_electrons": 0, "lowest_of_the_charges_tried_at_fermi_levels": "below 4.42 eV", "formation_energy_in_hse06_ev": -3.08, "formation_energy_in_r2scan_ev": -2.29, "correction_included_in_hse06_ev": 0.11, "bonds_of_the_added_F": "Al at 1.77, Zr at 2.25, Zr at 2.33 Å", "unpaired_electrons_tried_in_either_method": [0], "starts": {"HSE06": 1, "r²SCAN": 7}, "largest_force_ev_per_angstrom": 0.011, "relaxed_positions_of_atoms_that_moved_over_0.15_angstrom": {"Al20": [8.79, 8.2, 7.0], "F110": [10.4, 7.69, 7.49]}}, {"charge": "0", "unpaired_electrons": 1, "carriers": "on or beside the defect", "formation_energy_in_hse06_ev": 1.36, "formation_energy_in_r2scan_ev": 1.35, "bonds_of_the_added_F": "Al at 1.76, Zr at 2.24, Zr at 2.36 Å", "atoms_with_most_spin": [{"atom": "Zr91", "spin": 0.61, "from_the_added_atom_angstrom": 2.4, "bonds": "O at 2.04, O at 2.15, O at 2.21, O at 2.21, O at 2.27, F at 2.36, O at 2.39 Å"}], "other_minima": [{"uncorrected_energy_over_this_in_hse06_ev": -0.13, "unpaired_electrons": 1, "carriers": "some trapped elsewhere in the film"}], "unpaired_electrons_tried_in_either_method": [1], "starts": {"HSE06": 2, "r²SCAN": 9}, "largest_force_ev_per_angstrom": 0.016, "relaxed_positions_of_atoms_that_moved_over_0.15_angstrom": {"Al20": [8.82, 8.22, 6.98], "O77": [2.63, 4.51, 6.58], "F110": [10.43, 7.72, 7.47]}}, {"charge": "−1", "unpaired_electrons": 0, "carriers": "some trapped elsewhere in the film", "lowest_of_the_charges_tried_at_fermi_levels": "above 4.42 eV", "formation_energy_in_hse06_ev": 5.77, "formation_energy_in_r2scan_ev": 4.92, "correction_included_in_hse06_ev": 0.16, "bonds_of_the_added_F": "Al at 1.76, Zr at 2.24, Zr at 2.35 Å", "trapped_pairs": [{"what": "a pair of electrons", "mainly_on": [{"atom": "Zr90", "share": 0.24, "from_the_added_atom_angstrom": 4.8, "bonds": "O at 2.10, O at 2.10, O at 2.18, O at 2.21, O at 2.22, O at 2.29 Å"}, {"atom": "Zr92", "share": 0.2, "from_the_added_atom_angstrom": 3.3, "bonds": "O at 2.05, O at 2.09, O at 2.20, O at 2.21, O at 2.24, O at 2.27, O at 2.34 Å"}, {"atom": "Zr96", "share": 0.19, "from_the_added_atom_angstrom": 5.7, "bonds": "O at 1.97, O at 2.10, O at 2.14, O at 2.18, O at 2.33, O at 2.67, O at 2.71 Å"}]}], "other_minima": [{"uncorrected_energy_over_this_in_hse06_ev": 0.19, "unpaired_electrons": 2}, {"uncorrected_energy_over_this_in_hse06_ev": 0.67, "unpaired_electrons": 2}], "unpaired_electrons_tried_in_either_method": [0, 2], "starts": {"HSE06": 4, "r²SCAN": 19}, "largest_force_ev_per_angstrom": 0.029, "relaxed_positions_of_atoms_that_moved_over_0.15_angstrom": {"Al20": [8.79, 8.19, 7.02], "O23": [3.73, 8.93, 9.24], "O32": [0.7, 6.1, 5.79], "O41": [4.37, 5.26, 8.63], "O42": [3.49, 7.16, 0.5], "O53": [1.59, 5.68, 9.71], "Zr90": [4.38, 7.3, 8.1], "Zr91": [0.9, 5.38, 7.81], "Zr92": [2.03, 7.91, 9.73], "Zr96": [4.25, 5.35, -0.36], "F110": [10.41, 7.68, 7.51]}}]}